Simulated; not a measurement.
{"material": "Sn on O-terminated diamond(110)", "family": "contacts to diamond", "design": {"semiconductor": "diamond", "face": "(110)", "contact": "Sn", "termination": "O"}, "name": "Sn on O-terminated diamond(110)", "semiconductor": "diamond", "semiconductor_face": "(110)", "contact": "Sn", "contact_structure": "white tin", "contact_space_group": "I4_1/amd", "spin": "none, so any magnetic order is left out", "terminating_element": "O", "segregated_element": null, "method": "Periodic cells of alternating semiconductor and contact, each with two interfaces and its own orientation of the contact, which takes the strain. The learned potential PET-MAD chose each cell's endings and arrangement. Our DFT code then relaxed all but the semiconductor's middle in r²SCAN (PAW, 480 eV). A barrier joins r²SCAN's Fermi level to the bulk's HSE06 band edges through the electrostatic potential in that middle, with spin–orbit coupling in the valence edge. It and the interface energy are means of the cell's two interfaces. The interface energy is against the bulk semiconductor and the strained contact, whose strain energy is the learned potential's, at the chemical potentials given, which are in the middle of any range that is left free, and against the pure element for any added atoms. That with no reservoir has each cell at the potentials that favour it least, of those that the two crystals allow. A relaxation has settled once its forces are under 0.12 eV/Å and the next step promises under 0.03 eV, or once they are under 0.35 eV/Å and two steps have gained under 0.03 eV.", "check_against_measurements": {"summary": "This method failed its comparison with measurements on such contacts. Against published hole barriers of 38 contacts on bare or terminated diamond, it was 0.62 eV off (root mean square), and 0.31 eV too high on average. The difference between two contacts or terminations was 0.66 eV off, which ties with the 0.67 eV of predicting none. Compounds and interface energies are unchecked. That comparison came before terminated faces were made to keep their order, and a rerun of most of those cases was no better. The calculated gap is 5.30 eV, against a measured 5.47 (as quoted by Baumann and Nemanich, Journal of Applied Physics 83, 2072, 1998). So these values are this method's, and aren't known to be a real contact's.", "properties": {}}, "notes": ["every interface is clean and at 0 K; the search lets the outer 3 to 4 Å of each crystal mix, which for a reactive metal can take up most or all of the contact, as that may be only 11 Å thick", "the search is short and can miss the lowest arrangement, and the barriers have no image lowering or band bending", "the k-mesh is shifted to leave out the zone's centre, so states at a band's very edge aren't sampled; a negative barrier means that the Fermi level lies in the band, and its size is rough", "VASP supplied the band edges' small steps from the k-mesh to the true extrema, and the spin–orbit shift", "each face has one terminating atom for each of its outer atoms, and the search favoured arrangements that keep that layer on it under the contact"], "electron_barrier_eV": 3.85, "hole_barrier_eV": 1.45, "hse06_band_gap_eV": 5.3, "interface_energy_J_per_m2": 0.61, "interface_energy_with_no_reservoir_J_per_m2": 0.61, "values_are": "means over the cells", "cells_without_a_result": 0, "barrier_standard_error_eV": 0.26, "barrier_standard_error_is": "from the 0.52 eV by which such a contact's cells usually scatter", "chemical_potentials_against_the_elements_eV": {"C": 0.0, "Sn": 0.0}, "cells": [{"contact_face": "(211)", "contact_strains_percent": [4.0, -4.9], "area_angstrom2": 53.8, "formula": "C156O24Sn28", "electron_barrier_eV": 3.81, "hole_barrier_eV": 1.49, "interface_energy_J_per_m2": 0.55, "rough_electron_barriers_at_the_semiconductors_upper_and_lower_faces_from_the_field_in_its_middle_eV": [3.37, 4.25], "k_mesh": [6, 2, 1], "largest_force_eV_per_angstrom": 0.344, "relaxation_settled": true, "thickest_mixed_layer_angstrom": 0.0, "contact_atoms": 28, "contact_atoms_over_3.6_angstrom_from_the_semiconductors": 21, "structure_from_the_learned_potential": {"lattice_angstrom": [[2.518, 3.561, 0.0], [-10.071, 7.121, 0.0], [4.716, -3.336, 33.558]], "species": ["Sn", "Sn", "Sn", "Sn", "Sn", "Sn", "Sn", "Sn", "O", "O", "O", "O", "O", "O", "O", "O", "O", "O", "O", "O", "C", "C", "C", "C", "C", "C", "C", "C", "C", "C", "C", "C", "C", "C", "C", "C", "C", "C", "C", "C", "C", "C", "C", "C", "C", "C", "C", "C", "C", "C", "C", "C", "C", "C", "C", "C", "C", "C", "C", "C", "C", "C", "C", "C", "C", "C", "C", "C", "C", "C", "C", "C", "C", "C", "C", "C", "C", "C", "C", "C", "C", "C", "C", "C", "C", "C", "C", "C", "C", "C", "C", "C", "C", "C", "C", "C", "C", "C", "C", "C", "C", "C", "C", "C", "C", "C", "C", "C", "C", "C", "C", "C", "C", "C", "C", "C", "C", "C", "C", "C", "C", "C", "C", "C", "C", "C", "C", "C", "C", "C", "C", "C", "C", "C", "C", "C", "C", "C", "C", "C", "C", "C", "C", "C", "C", "C", "C", "C", "C", "C", "C", "C", "C", "C", "C", "C", "C", "C", "C", "C", "C", "C", "C", "C", "C", "C", "C", "C", "C", "C", "C", "C", "C", "C", "C", "C", "O", "O", "O", "O", "O", "O", "O", "O", "O", "O", "O", "O", "Sn", "Sn", "Sn", "Sn", "Sn", "Sn", "Sn", "Sn", "Sn", "Sn", "Sn", "Sn", "Sn", "Sn", "Sn", "Sn", "Sn", "Sn", "Sn", "Sn"], "cartesian_positions_angstrom": [[-1.339, 3.128, -13.644], [-7.646, 5.367, -13.312], [-8.4, 9.705, -13.215], [-4.624, 5.047, -13.025], [-1.452, 5.796, -12.259], [-4.935, 7.118, -10.831], [1.125, 4.46, -10.841], [-8.206, 7.498, -10.733], [-6.369, 8.21, -9.711], [-7.51, 10.471, -9.674], [-6.226, 4.594, -9.669], [-0.07, 3.419, -9.647], [-2.618, 3.492, -9.573], [-3.675, 4.527, -9.557], [-8.706, 8.737, -9.214], [-2.424, 6.256, -9.207], [-1.349, 5.326, -9.191], [-7.66, 6.317, -9.188], [-4.975, 6.169, -9.098], [-1.308, 1.829, -9.097], [-3.752, 7.896, -8.28], [-0.015, 3.673, -8.267], [-0.005, 0.081, -8.257], [-6.289, 7.918, -8.274], [-2.502, 3.624, -8.129], [-3.785, 4.386, -8.12], [-5.013, 7.066, -8.119], [-8.798, 8.018, -8.103], [-7.551, 7.081, -8.112], [-1.272, 0.944, -8.108], [-2.486, 7.07, -8.068], [-1.284, 4.503, -8.058], [-7.55, 9.783, -7.004], [-6.298, 8.899, -7.016], [-6.282, 5.335, -6.971], [-0.007, 2.671, -6.965], [-2.498, 2.654, -6.909], [1.259, 1.801, -6.914], [-3.787, 5.361, -6.915], [-7.551, 6.191, -6.917], [-5.041, 6.227, -6.876], [-1.246, 1.783, -6.869], [-1.251, 5.353, -6.846], [-2.514, 6.22, -6.855], [-6.3, 8.004, -5.701], [-10.054, 7.128, -5.699], [-3.78, 8.004, -5.68], [0.009, 3.564, -5.67], [-8.804, 8.018, -5.665], [-7.552, 7.105, -5.676], [-2.51, 3.566, -5.647], [-3.776, 4.448, -5.656], [-5.04, 7.118, -5.652], [1.271, 4.449, -5.647], [-1.246, 4.452, -5.629], [-2.523, 7.12, -5.633], [-6.296, 8.899, -4.425], [-7.548, 9.792, -4.426], [-8.807, 8.896, -4.408], [-6.299, 5.342, -4.412], [-7.556, 6.234, -4.408], [0.007, 2.662, -4.406], [-2.511, 2.663, -4.396], [-3.781, 5.343, -4.397], [-5.043, 6.237, -4.394], [-1.25, 1.771, -4.394], [-1.255, 5.34, -4.386], [-2.521, 6.232, -4.385], [-7.553, 7.121, -3.147], [-6.294, 8.011, -3.147], [-2.518, 7.121, -3.147], [-3.777, 4.451, -3.147], [-5.036, 7.121, -3.147], [-3.777, 8.011, -3.147], [-2.518, 3.561, -3.147], [-1.259, 4.451, -3.147], [-7.553, 10.682, -3.147], [-8.812, 8.011, -3.147], [0.0, 3.561, -3.147], [-1.259, 0.89, -3.147], [-6.294, 8.902, -1.888], [-7.553, 6.231, -1.888], [-3.777, 5.341, -1.888], [-2.518, 6.231, -1.888], [-6.294, 5.341, -1.888], [-5.036, 6.231, -1.888], [-1.259, 5.341, -1.888], [-2.518, 2.67, -1.888], [-8.812, 8.902, -1.888], [-7.553, 9.792, -1.888], [-1.259, 1.78, -1.888], [0.0, 2.67, -1.888], [-7.553, 7.121, -0.629], [-6.294, 8.011, -0.629], [-2.518, 7.121, -0.629], [-3.777, 4.451, -0.629], [-5.036, 7.121, -0.629], [-3.777, 8.011, -0.629], [-2.518, 3.561, -0.629], [-1.259, 4.451, -0.629], [-7.553, 10.682, -0.629], [-8.812, 8.011, -0.629], [0.0, 3.561, -0.629], [1.259, 4.451, -0.629], [-6.294, 8.902, 0.629], [-7.553, 6.231, 0.629], [-3.777, 5.341, 0.629], [-2.518, 6.231, 0.629], [-6.294, 5.341, 0.629], [-5.036, 6.231, 0.629], [-1.259, 5.341, 0.629], [-2.518, 2.67, 0.629], [-8.812, 8.902, 0.629], [-7.553, 9.792, 0.629], [-1.259, 1.78, 0.629], [0.0, 2.67, 0.629], [-7.553, 7.121, 1.888], [-6.294, 8.011, 1.888], [-2.518, 7.121, 1.888], [-3.777, 4.451, 1.888], [-5.036, 7.121, 1.888], [-3.777, 8.011, 1.888], [-2.518, 3.561, 1.888], [-1.259, 4.451, 1.888], [-7.553, 10.682, 1.888], [-8.812, 8.011, 1.888], [0.0, 3.561, 1.888], [1.259, 4.451, 1.888], [-6.294, 8.902, 3.147], [-7.553, 6.231, 3.147], [-3.777, 5.341, 3.147], [-2.518, 6.231, 3.147], [-6.294, 5.341, 3.147], [-5.036, 6.231, 3.147], [-1.259, 5.341, 3.147], [-2.518, 2.67, 3.147], [-8.812, 8.902, 3.147], [-7.553, 9.792, 3.147], [-1.259, 1.78, 3.147], [0.0, 2.67, 3.147], [-2.523, 3.566, 4.374], [1.263, 4.442, 4.374], [-8.803, 8.01, 4.38], [-0.006, 3.568, 4.375], [-7.563, 7.097, 4.391], [-3.761, 4.48, 4.383], [-10.063, 7.125, 4.414], [-1.265, 4.451, 4.417], [-5.038, 7.13, 4.425], [-3.768, 8.009, 4.431], [-5.006, 3.576, 4.438], [-6.317, 8.001, 4.444], [-1.266, 1.786, 5.588], [-2.504, 2.647, 5.586], [0.004, 2.654, 5.584], [1.255, 1.802, 5.598], [-3.723, 5.385, 5.63], [-7.595, 6.2, 5.643], [-5.028, 6.247, 5.666], [-6.285, 5.344, 5.668], [-1.239, 5.339, 5.707], [-7.571, 9.806, 5.718], [-2.462, 6.262, 5.741], [-6.341, 8.885, 5.748], [-2.46, 3.491, 6.789], [1.185, 4.498, 6.813], [-8.872, 8.065, 6.802], [0.077, 3.498, 6.811], [-3.61, 4.49, 6.82], [-7.706, 7.099, 6.844], [-5.325, 6.908, 7.05], [-5.978, 4.692, 7.054], [-6.473, 7.879, 7.07], [-0.054, 0.193, 7.067], [-4.837, 3.72, 7.073], [-1.209, 4.229, 7.08], [-4.391, 7.577, 7.772], [-3.355, 5.34, 7.806], [-7.904, 6.25, 7.831], [-5.635, 5.797, 7.845], [-2.725, 2.654, 7.878], [-8.633, 8.884, 7.895], [0.325, 2.68, 7.984], [-1.598, 1.737, 8.001], [-4.718, 3.427, 8.472], [-6.613, 8.08, 8.491], [-0.088, 0.062, 8.498], [-1.245, 4.376, 8.518], [-3.253, 4.483, 9.568], [-6.184, 9.714, 9.616], [0.503, 3.973, 9.79], [-5.854, 5.868, 10.692], [0.413, 1.456, 11.806], [-2.974, 2.542, 11.983], [-3.349, 6.834, 12.138], [-6.774, 8.075, 12.466], [-7.046, 5.568, 14.084], [-0.931, 3.754, 13.78], [2.025, 3.283, 14.081], [-4.031, 4.915, 14.275], [-8.276, 7.933, 15.932], [-1.815, 6.055, 16.079], [-1.334, 2.014, 16.235], [-5.222, 7.208, 16.385], [0.691, 3.269, 18.105], [-5.486, 4.715, 18.112], [-2.461, 4.231, 18.347], [-6.488, 9.49, 18.148]]}, "structure_relaxed_in_r2scan": {"lattice_angstrom": [[2.518, 3.561, 0.0], [-10.071, 7.121, 0.0], [4.701, -3.253, 33.41]], "species": ["Sn", "Sn", "Sn", "Sn", "Sn", "Sn", "Sn", "Sn", "O", "O", "O", "O", "O", "O", "O", "O", "O", "O", "O", "O", "C", "C", "C", "C", "C", "C", "C", "C", "C", "C", "C", "C", "C", "C", "C", "C", "C", "C", "C", "C", "C", "C", "C", "C", "C", "C", "C", "C", "C", "C", "C", "C", "C", "C", "C", "C", "C", "C", "C", "C", "C", "C", "C", "C", "C", "C", "C", "C", "C", "C", "C", "C", "C", "C", "C", "C", "C", "C", "C", "C", "C", "C", "C", "C", "C", "C", "C", "C", "C", "C", "C", "C", "C", "C", "C", "C", "C", "C", "C", "C", "C", "C", "C", "C", "C", "C", "C", "C", "C", "C", "C", "C", "C", "C", "C", "C", "C", "C", "C", "C", "C", "C", "C", "C", "C", "C", "C", "C", "C", "C", "C", "C", "C", "C", "C", "C", "C", "C", "C", "C", "C", "C", "C", "C", "C", "C", "C", "C", "C", "C", "C", "C", "C", "C", "C", "C", "C", "C", "C", "C", "C", "C", "C", "C", "C", "C", "C", "C", "C", "C", "C", "C", "C", "C", "C", "C", "O", "O", "O", "O", "O", "O", "O", "O", "O", "O", "O", "O", "Sn", "Sn", "Sn", "Sn", "Sn", "Sn", "Sn", "Sn", "Sn", "Sn", "Sn", "Sn", "Sn", "Sn", "Sn", "Sn", "Sn", "Sn", "Sn", "Sn"], "cartesian_positions_angstrom": [[-1.373, 3.182, -13.558], [-7.766, 5.451, -13.314], [-8.479, 9.689, -13.171], [-4.79, 4.979, -12.974], [-1.461, 5.818, -12.128], [-4.973, 7.102, -10.832], [1.195, 4.455, -10.833], [-8.188, 7.523, -10.698], [-6.366, 8.221, -9.688], [-7.488, 10.446, -9.657], [-6.216, 4.571, -9.698], [-0.071, 3.428, -9.68], [-2.627, 3.506, -9.624], [-3.666, 4.525, -9.615], [-8.74, 8.78, -9.19], [-2.433, 6.243, -9.202], [-1.326, 5.341, -9.193], [-7.632, 6.33, -9.164], [-4.98, 6.167, -9.099], [-1.309, 1.838, -9.097], [-3.747, 7.9, -8.281], [-0.022, 3.67, -8.279], [-0.011, 0.066, -8.25], [-6.284, 7.938, -8.259], [-2.506, 3.622, -8.139], [-3.788, 4.391, -8.137], [-5.01, 7.068, -8.119], [-8.81, 8.034, -8.099], [-7.55, 7.102, -8.093], [-1.279, 0.946, -8.112], [-2.482, 7.068, -8.073], [-1.291, 4.504, -8.072], [-7.553, 9.784, -7.002], [-6.29, 8.909, -7.005], [-6.29, 5.338, -6.976], [-0.004, 2.676, -6.976], [-2.506, 2.655, -6.926], [1.255, 1.798, -6.912], [-3.79, 5.355, -6.924], [-7.546, 6.215, -6.906], [-5.041, 6.227, -6.883], [-1.252, 1.788, -6.879], [-1.256, 5.35, -6.851], [-2.522, 6.218, -6.854], [-6.3, 8.007, -5.698], [-10.065, 7.127, -5.696], [-3.78, 8.008, -5.686], [0.005, 3.565, -5.685], [-8.812, 8.018, -5.662], [-7.554, 7.116, -5.66], [-2.516, 3.567, -5.667], [-3.782, 4.446, -5.663], [-5.041, 7.121, -5.657], [1.265, 4.453, -5.653], [-1.251, 4.449, -5.634], [-2.526, 7.119, -5.637], [-6.293, 8.904, -4.423], [-7.552, 9.787, -4.424], [-8.811, 8.898, -4.407], [-6.295, 5.346, -4.414], [-7.553, 6.234, -4.406], [0.002, 2.664, -4.414], [-2.521, 2.669, -4.407], [-3.782, 5.344, -4.405], [-5.039, 6.237, -4.401], [-1.26, 1.78, -4.4], [-1.26, 5.34, -4.392], [-2.522, 6.23, -4.39], [-7.553, 7.121, -3.147], [-6.294, 8.011, -3.147], [-2.518, 7.121, -3.147], [-3.777, 4.451, -3.147], [-5.036, 7.121, -3.147], [-3.777, 8.011, -3.147], [-2.518, 3.561, -3.147], [-1.259, 4.451, -3.147], [-7.553, 10.682, -3.147], [-8.812, 8.011, -3.147], [0.0, 3.561, -3.147], [-1.259, 0.89, -3.147], [-6.294, 8.902, -1.888], [-7.553, 6.231, -1.888], [-3.777, 5.341, -1.888], [-2.518, 6.231, -1.888], [-6.294, 5.341, -1.888], [-5.036, 6.231, -1.888], [-1.259, 5.341, -1.888], [-2.518, 2.67, -1.888], [-8.812, 8.902, -1.888], [-7.553, 9.792, -1.888], [-1.259, 1.78, -1.888], [0.0, 2.67, -1.888], [-7.553, 7.121, -0.629], [-6.294, 8.011, -0.629], [-2.518, 7.121, -0.629], [-3.777, 4.451, -0.629], [-5.036, 7.121, -0.629], [-3.777, 8.011, -0.629], [-2.518, 3.561, -0.629], [-1.259, 4.451, -0.629], [-7.553, 10.682, -0.629], [-8.812, 8.011, -0.629], [0.0, 3.561, -0.629], [1.259, 4.451, -0.629], [-6.294, 8.902, 0.629], [-7.553, 6.231, 0.629], [-3.777, 5.341, 0.629], [-2.518, 6.231, 0.629], [-6.294, 5.341, 0.629], [-5.036, 6.231, 0.629], [-1.259, 5.341, 0.629], [-2.518, 2.67, 0.629], [-8.812, 8.902, 0.629], [-7.553, 9.792, 0.629], [-1.259, 1.78, 0.629], [0.0, 2.67, 0.629], [-7.553, 7.121, 1.888], [-6.294, 8.011, 1.888], [-2.518, 7.121, 1.888], [-3.777, 4.451, 1.888], [-5.036, 7.121, 1.888], [-3.777, 8.011, 1.888], [-2.518, 3.561, 1.888], [-1.259, 4.451, 1.888], [-7.553, 10.682, 1.888], [-8.812, 8.011, 1.888], [0.0, 3.561, 1.888], [1.259, 4.451, 1.888], [-6.294, 8.902, 3.147], [-7.553, 6.231, 3.147], [-3.777, 5.341, 3.147], [-2.518, 6.231, 3.147], [-6.294, 5.341, 3.147], [-5.036, 6.231, 3.147], [-1.259, 5.341, 3.147], [-2.518, 2.67, 3.147], [-8.812, 8.902, 3.147], [-7.553, 9.792, 3.147], [-1.259, 1.78, 3.147], [0.0, 2.67, 3.147], [-2.524, 3.564, 4.384], [1.259, 4.435, 4.383], [-8.816, 8.0, 4.382], [-0.014, 3.568, 4.38], [-7.575, 7.096, 4.404], [-3.766, 4.477, 4.398], [-10.071, 7.115, 4.424], [-1.271, 4.45, 4.418], [-5.039, 7.129, 4.43], [-3.778, 8.006, 4.428], [-5.018, 3.575, 4.453], [-6.319, 7.994, 4.458], [-1.269, 1.786, 5.591], [-2.511, 2.64, 5.592], [0.002, 2.652, 5.59], [1.246, 1.788, 5.602], [-3.722, 5.381, 5.653], [-7.607, 6.197, 5.667], [-5.034, 6.239, 5.67], [-6.298, 5.336, 5.675], [-1.248, 5.329, 5.726], [-7.578, 9.789, 5.734], [-2.462, 6.261, 5.764], [-6.345, 8.874, 5.774], [-2.46, 3.483, 6.798], [1.176, 4.498, 6.819], [-8.876, 8.066, 6.817], [0.073, 3.488, 6.823], [-3.604, 4.482, 6.841], [-7.717, 7.093, 6.885], [-5.322, 6.902, 7.038], [-5.979, 4.668, 7.039], [-6.469, 7.859, 7.09], [-0.065, 0.188, 7.048], [-4.833, 3.72, 7.093], [-1.208, 4.231, 7.069], [-4.388, 7.563, 7.765], [-3.356, 5.337, 7.828], [-7.936, 6.251, 7.883], [-5.645, 5.789, 7.833], [-2.732, 2.64, 7.872], [-8.646, 8.891, 7.9], [0.319, 2.683, 7.989], [-1.597, 1.715, 8.003], [-4.722, 3.46, 8.502], [-6.566, 8.015, 8.574], [-0.087, 0.065, 8.48], [-1.246, 4.364, 8.511], [-3.176, 4.475, 9.589], [-6.294, 9.756, 9.672], [0.474, 4.007, 9.884], [-5.868, 6.26, 10.155], [0.373, 1.514, 11.717], [-3.043, 2.578, 11.972], [-3.41, 7.055, 11.77], [-6.875, 8.106, 12.413], [-7.132, 5.615, 13.981], [-0.995, 3.828, 13.798], [1.977, 3.356, 13.984], [-4.136, 5.117, 13.907], [-8.313, 7.958, 15.83], [-1.907, 6.24, 15.784], [-1.352, 2.094, 16.238], [-5.223, 7.218, 16.244], [0.701, 3.39, 18.17], [-5.558, 4.794, 18.062], [-2.454, 4.342, 18.138], [-6.512, 9.516, 18.021]]}}, {"contact_face": "(110)", "contact_strains_percent": [3.7, -2.1], "area_angstrom2": 53.8, "formula": "C156O24Sn32", "electron_barrier_eV": 3.81, "hole_barrier_eV": 1.48, "interface_energy_J_per_m2": 0.55, "rough_electron_barriers_at_the_semiconductors_upper_and_lower_faces_from_the_field_in_its_middle_eV": [3.41, 4.21], "k_mesh": [6, 2, 1], "largest_force_eV_per_angstrom": 0.228, "relaxation_settled": true, "thickest_mixed_layer_angstrom": 0.0, "contact_atoms": 32, "contact_atoms_over_3.6_angstrom_from_the_semiconductors": 25, "structure_from_the_learned_potential": {"lattice_angstrom": [[2.518, 3.561, 0.0], [-10.071, 7.121, 0.0], [-5.223, 2.987, 35.694]], "species": ["Sn", "Sn", "Sn", "Sn", "Sn", "Sn", "Sn", "Sn", "O", "O", "O", "O", "O", "O", "O", "O", "O", "O", "O", "O", "C", "C", "C", "C", "C", "C", "C", "C", "C", "C", "C", "C", "C", "C", "C", "C", "C", "C", "C", "C", "C", "C", "C", "C", "C", "C", "C", "C", "C", "C", "C", "C", "C", "C", "C", "C", "C", "C", "C", "C", "C", "C", "C", "C", "C", "C", "C", "C", "C", "C", "C", "C", "C", "C", "C", "C", "C", "C", "C", "C", "C", "C", "C", "C", "C", "C", "C", "C", "C", "C", "C", "C", "C", "C", "C", "C", "C", "C", "C", "C", "C", "C", "C", "C", "C", "C", "C", "C", "C", "C", "C", "C", "C", "C", "C", "C", "C", "C", "C", "C", "C", "C", "C", "C", "C", "C", "C", "C", "C", "C", "C", "C", "C", "C", "C", "C", "C", "C", "C", "C", "C", "C", "C", "C", "C", "C", "C", "C", "C", "C", "C", "C", "C", "C", "C", "C", "C", "C", "C", "C", "C", "C", "C", "C", "C", "C", "C", "C", "C", "C", "C", "C", "C", "C", "C", "C", "O", "O", "O", "O", "O", "O", "O", "O", "O", "O", "O", "O", "Sn", "Sn", "Sn", "Sn", "Sn", "Sn", "Sn", "Sn", "Sn", "Sn", "Sn", "Sn", "Sn", "Sn", "Sn", "Sn", "Sn", "Sn", "Sn", "Sn", "Sn", "Sn", "Sn", "Sn"], "cartesian_positions_angstrom": [[-4.827, 4.733, -13.451], [1.63, 2.464, -13.179], [-5.231, 8.966, -13.215], [-1.322, 3.01, -13.109], [-2.303, 5.623, -12.11], [1.149, 4.468, -10.837], [-4.908, 7.099, -10.845], [-8.167, 7.582, -10.718], [-6.34, 8.209, -9.688], [-0.081, 3.428, -9.666], [-7.494, 10.484, -9.7], [-6.225, 4.587, -9.652], [-3.68, 4.519, -9.563], [-2.63, 3.469, -9.556], [-1.351, 5.336, -9.2], [-8.714, 8.786, -9.193], [-2.447, 6.238, -9.191], [-7.654, 6.359, -9.202], [-1.328, 1.842, -9.085], [-4.987, 6.173, -9.094], [-0.028, 3.675, -8.275], [-3.756, 7.89, -8.271], [-6.292, 7.928, -8.259], [-0.009, 0.093, -8.261], [-1.286, 0.941, -8.107], [-5.024, 7.065, -8.11], [-3.796, 4.38, -8.119], [-2.505, 3.626, -8.12], [-7.561, 7.099, -8.104], [-8.809, 8.037, -8.104], [-1.29, 4.513, -8.066], [-2.491, 7.057, -8.057], [-6.3, 8.915, -7.002], [-7.559, 9.793, -7.0], [-0.023, 2.672, -6.966], [-6.288, 5.326, -6.965], [-7.547, 6.207, -6.91], [-3.79, 5.352, -6.912], [-2.509, 2.657, -6.911], [1.246, 1.809, -6.914], [-1.264, 1.786, -6.873], [-5.043, 6.218, -6.876], [-1.257, 5.359, -6.847], [-2.527, 6.212, -6.843], [-6.306, 8.008, -5.7], [-10.064, 7.133, -5.693], [0.004, 3.57, -5.683], [-3.785, 7.997, -5.673], [-7.556, 7.116, -5.668], [-8.81, 8.026, -5.665], [-1.254, 0.893, -5.653], [-3.782, 4.443, -5.657], [-5.053, 7.115, -5.654], [-2.518, 3.567, -5.656], [-1.254, 4.453, -5.635], [-2.524, 7.115, -5.633], [-6.3, 8.901, -4.427], [-7.547, 9.792, -4.425], [0.005, 2.67, -4.417], [-6.306, 5.342, -4.411], [-8.809, 8.904, -4.406], [-7.559, 6.233, -4.413], [-3.78, 5.347, -4.406], [-1.257, 1.783, -4.402], [-5.048, 6.232, -4.4], [-2.52, 2.673, -4.404], [-1.255, 5.341, -4.389], [-2.519, 6.232, -4.388], [-7.553, 7.121, -3.147], [-6.294, 8.011, -3.147], [-2.518, 7.121, -3.147], [-3.777, 4.451, -3.147], [-5.036, 7.121, -3.147], [-3.777, 8.011, -3.147], [-2.518, 3.561, -3.147], [-1.259, 4.451, -3.147], [-7.553, 10.682, -3.147], [-8.812, 8.011, -3.147], [0.0, 3.561, -3.147], [-1.259, 0.89, -3.147], [-6.294, 8.902, -1.888], [-7.553, 6.231, -1.888], [-3.777, 5.341, -1.888], [-2.518, 6.231, -1.888], [-6.294, 5.341, -1.888], [-5.036, 6.231, -1.888], [-1.259, 5.341, -1.888], [-2.518, 2.67, -1.888], [-8.812, 8.902, -1.888], [-7.553, 9.792, -1.888], [-1.259, 1.78, -1.888], [0.0, 2.67, -1.888], [-7.553, 7.121, -0.629], [-6.294, 8.011, -0.629], [-2.518, 7.121, -0.629], [-3.777, 4.451, -0.629], [-5.036, 7.121, -0.629], [-3.777, 8.011, -0.629], [-2.518, 3.561, -0.629], [-1.259, 4.451, -0.629], [-7.553, 10.682, -0.629], [-8.812, 8.011, -0.629], [0.0, 3.561, -0.629], [1.259, 4.451, -0.629], [-6.294, 8.902, 0.629], [-7.553, 6.231, 0.629], [-3.777, 5.341, 0.629], [-2.518, 6.231, 0.629], [-6.294, 5.341, 0.629], [-5.036, 6.231, 0.629], [-1.259, 5.341, 0.629], [-2.518, 2.67, 0.629], [-8.812, 8.902, 0.629], [-7.553, 9.792, 0.629], [-1.259, 1.78, 0.629], [0.0, 2.67, 0.629], [-7.553, 7.121, 1.888], [-6.294, 8.011, 1.888], [-2.518, 7.121, 1.888], [-3.777, 4.451, 1.888], [-5.036, 7.121, 1.888], [-3.777, 8.011, 1.888], [-2.518, 3.561, 1.888], [-1.259, 4.451, 1.888], [-7.553, 10.682, 1.888], [-8.812, 8.011, 1.888], [0.0, 3.561, 1.888], [1.259, 4.451, 1.888], [-6.294, 8.902, 3.147], [-7.553, 6.231, 3.147], [-3.777, 5.341, 3.147], [-2.518, 6.231, 3.147], [-6.294, 5.341, 3.147], [-5.036, 6.231, 3.147], [-1.259, 5.341, 3.147], [-2.518, 2.67, 3.147], [-8.812, 8.902, 3.147], [-7.553, 9.792, 3.147], [-1.259, 1.78, 3.147], [0.0, 2.67, 3.147], [-8.809, 8.009, 4.376], [1.262, 4.443, 4.383], [-0.004, 3.572, 4.384], [-2.519, 3.565, 4.381], [-3.761, 4.472, 4.396], [-7.568, 7.099, 4.39], [-1.263, 4.45, 4.427], [0.007, 0.006, 4.426], [-3.773, 8.004, 4.434], [-5.038, 7.127, 4.428], [-6.316, 7.992, 4.44], [-5.013, 3.577, 4.441], [1.25, 1.81, 5.589], [-1.261, 1.793, 5.595], [0.003, 2.658, 5.591], [-2.504, 2.651, 5.601], [-7.605, 6.188, 5.636], [-3.73, 5.376, 5.646], [-6.296, 5.333, 5.671], [-5.039, 6.238, 5.67], [-7.568, 9.8, 5.721], [-1.24, 5.342, 5.726], [-6.349, 8.868, 5.743], [-2.472, 6.262, 5.75], [-8.864, 8.085, 6.791], [-2.467, 3.501, 6.815], [1.189, 4.505, 6.813], [0.073, 3.512, 6.812], [-7.718, 7.08, 6.826], [-3.627, 4.478, 6.846], [-6.006, 4.68, 7.056], [-5.348, 6.886, 7.054], [-1.211, 4.254, 7.074], [-4.861, 3.701, 7.072], [-0.041, 0.219, 7.085], [-6.493, 7.856, 7.077], [-4.424, 7.57, 7.772], [-7.97, 6.236, 7.815], [-3.433, 5.328, 7.828], [-5.683, 5.785, 7.847], [-8.609, 8.923, 7.882], [-2.7, 2.686, 7.916], [-1.586, 1.762, 7.978], [0.338, 2.708, 8.001], [-6.618, 8.146, 8.473], [-4.714, 3.492, 8.489], [-1.182, 4.37, 8.506], [-0.025, 0.082, 8.519], [-8.064, 7.105, 9.575], [-2.651, 5.417, 9.611], [0.743, 4.023, 9.787], [-5.647, 5.561, 10.772], [-8.424, 8.956, 12.004], [-1.631, 2.834, 11.935], [-4.489, 3.405, 12.391], [-5.579, 8.167, 12.281], [0.173, 4.257, 13.915], [-9.364, 7.122, 14.186], [-3.104, 5.224, 14.434], [-6.159, 5.94, 14.187], [0.134, 2.253, 16.208], [-6.849, 8.318, 16.153], [-2.883, 2.785, 16.2], [-3.871, 7.4, 16.381], [-2.054, 4.936, 18.271], [1.295, 4.019, 18.389], [-5.131, 5.55, 18.479], [-8.232, 6.644, 18.297], [-1.116, 2.855, 20.306], [-7.94, 8.851, 20.359], [-4.304, 3.388, 20.506], [-5.011, 7.895, 20.381]]}, "structure_relaxed_in_r2scan": {"lattice_angstrom": [[2.518, 3.561, 0.0], [-10.071, 7.121, 0.0], [-4.968, 2.783, 35.342]], "species": ["Sn", "Sn", "Sn", "Sn", "Sn", "Sn", "Sn", "Sn", "O", "O", "O", "O", "O", "O", "O", "O", "O", "O", "O", "O", "C", "C", "C", "C", "C", "C", "C", "C", "C", "C", "C", "C", "C", "C", "C", "C", "C", "C", "C", "C", "C", "C", "C", "C", "C", "C", "C", "C", "C", "C", "C", "C", "C", "C", "C", "C", "C", "C", "C", "C", "C", "C", "C", "C", "C", "C", "C", "C", "C", "C", "C", "C", "C", "C", "C", "C", "C", "C", "C", "C", "C", "C", "C", "C", "C", "C", "C", "C", "C", "C", "C", "C", "C", "C", "C", "C", "C", "C", "C", "C", "C", "C", "C", "C", "C", "C", "C", "C", "C", "C", "C", "C", "C", "C", "C", "C", "C", "C", "C", "C", "C", "C", "C", "C", "C", "C", "C", "C", "C", "C", "C", "C", "C", "C", "C", "C", "C", "C", "C", "C", "C", "C", "C", "C", "C", "C", "C", "C", "C", "C", "C", "C", "C", "C", "C", "C", "C", "C", "C", "C", "C", "C", "C", "C", "C", "C", "C", "C", "C", "C", "C", "C", "C", "C", "C", "C", "O", "O", "O", "O", "O", "O", "O", "O", "O", "O", "O", "O", "Sn", "Sn", "Sn", "Sn", "Sn", "Sn", "Sn", "Sn", "Sn", "Sn", "Sn", "Sn", "Sn", "Sn", "Sn", "Sn", "Sn", "Sn", "Sn", "Sn", "Sn", "Sn", "Sn", "Sn"], "cartesian_positions_angstrom": [[-4.73, 4.47, -13.195], [1.736, 2.4, -13.154], [-5.144, 8.975, -13.199], [-1.25, 3.104, -13.098], [-2.319, 5.406, -11.53], [1.196, 4.483, -10.85], [-5.002, 7.135, -10.836], [-8.183, 7.582, -10.682], [-6.364, 8.253, -9.666], [-0.076, 3.45, -9.702], [-7.487, 10.461, -9.696], [-6.222, 4.572, -9.68], [-3.666, 4.494, -9.638], [-2.615, 3.433, -9.591], [-1.35, 5.304, -9.184], [-8.738, 8.81, -9.176], [-2.469, 6.238, -9.149], [-7.628, 6.345, -9.184], [-1.295, 1.841, -9.1], [-4.981, 6.173, -9.103], [-0.021, 3.67, -8.284], [-3.758, 7.906, -8.276], [-6.289, 7.939, -8.255], [-0.005, 0.074, -8.264], [-1.276, 0.94, -8.12], [-5.017, 7.069, -8.116], [-3.78, 4.396, -8.129], [-2.51, 3.61, -8.135], [-7.557, 7.106, -8.099], [-8.813, 8.036, -8.101], [-1.297, 4.485, -8.061], [-2.481, 7.086, -8.056], [-6.292, 8.91, -7.008], [-7.555, 9.783, -7.011], [-0.003, 2.675, -6.975], [-6.291, 5.34, -6.973], [-7.55, 6.215, -6.912], [-3.787, 5.36, -6.918], [-2.508, 2.652, -6.918], [1.254, 1.8, -6.91], [-1.252, 1.785, -6.883], [-5.041, 6.225, -6.88], [-1.256, 5.351, -6.848], [-2.519, 6.222, -6.842], [-6.301, 8.011, -5.698], [-10.063, 7.123, -5.699], [0.004, 3.568, -5.683], [-3.781, 8.006, -5.683], [-7.553, 7.117, -5.664], [-8.813, 8.018, -5.664], [-1.25, 0.89, -5.658], [-3.779, 4.444, -5.658], [-5.044, 7.122, -5.656], [-2.514, 3.564, -5.66], [-1.253, 4.45, -5.634], [-2.525, 7.122, -5.632], [-6.296, 8.904, -4.422], [-7.552, 9.789, -4.423], [0.002, 2.665, -4.415], [-6.299, 5.346, -4.415], [-8.81, 8.898, -4.407], [-7.555, 6.236, -4.407], [-3.779, 5.344, -4.402], [-1.255, 1.773, -4.401], [-5.039, 6.236, -4.4], [-2.515, 2.666, -4.402], [-1.258, 5.34, -4.389], [-2.52, 6.232, -4.388], [-7.553, 7.121, -3.147], [-6.294, 8.011, -3.147], [-2.518, 7.121, -3.147], [-3.777, 4.451, -3.147], [-5.036, 7.121, -3.147], [-3.777, 8.011, -3.147], [-2.518, 3.561, -3.147], [-1.259, 4.451, -3.147], [-7.553, 10.682, -3.147], [-8.812, 8.011, -3.147], [0.0, 3.561, -3.147], [-1.259, 0.89, -3.147], [-6.294, 8.902, -1.888], [-7.553, 6.231, -1.888], [-3.777, 5.341, -1.888], [-2.518, 6.231, -1.888], [-6.294, 5.341, -1.888], [-5.036, 6.231, -1.888], [-1.259, 5.341, -1.888], [-2.518, 2.67, -1.888], [-8.812, 8.902, -1.888], [-7.553, 9.792, -1.888], [-1.259, 1.78, -1.888], [0.0, 2.67, -1.888], [-7.553, 7.121, -0.629], [-6.294, 8.011, -0.629], [-2.518, 7.121, -0.629], [-3.777, 4.451, -0.629], [-5.036, 7.121, -0.629], [-3.777, 8.011, -0.629], [-2.518, 3.561, -0.629], [-1.259, 4.451, -0.629], [-7.553, 10.682, -0.629], [-8.812, 8.011, -0.629], [0.0, 3.561, -0.629], [1.259, 4.451, -0.629], [-6.294, 8.902, 0.629], [-7.553, 6.231, 0.629], [-3.777, 5.341, 0.629], [-2.518, 6.231, 0.629], [-6.294, 5.341, 0.629], [-5.036, 6.231, 0.629], [-1.259, 5.341, 0.629], [-2.518, 2.67, 0.629], [-8.812, 8.902, 0.629], [-7.553, 9.792, 0.629], [-1.259, 1.78, 0.629], [0.0, 2.67, 0.629], [-7.553, 7.121, 1.888], [-6.294, 8.011, 1.888], [-2.518, 7.121, 1.888], [-3.777, 4.451, 1.888], [-5.036, 7.121, 1.888], [-3.777, 8.011, 1.888], [-2.518, 3.561, 1.888], [-1.259, 4.451, 1.888], [-7.553, 10.682, 1.888], [-8.812, 8.011, 1.888], [0.0, 3.561, 1.888], [1.259, 4.451, 1.888], [-6.294, 8.902, 3.147], [-7.553, 6.231, 3.147], [-3.777, 5.341, 3.147], [-2.518, 6.231, 3.147], [-6.294, 5.341, 3.147], [-5.036, 6.231, 3.147], [-1.259, 5.341, 3.147], [-2.518, 2.67, 3.147], [-8.812, 8.902, 3.147], [-7.553, 9.792, 3.147], [-1.259, 1.78, 3.147], [0.0, 2.67, 3.147], [-8.81, 8.007, 4.377], [1.261, 4.445, 4.38], [-0.005, 3.573, 4.378], [-2.522, 3.565, 4.384], [-3.763, 4.473, 4.402], [-7.571, 7.095, 4.39], [-1.265, 4.452, 4.423], [0.003, 0.004, 4.421], [-3.776, 8.004, 4.426], [-5.039, 7.126, 4.426], [-6.32, 7.994, 4.441], [-5.017, 3.576, 4.447], [1.249, 1.804, 5.589], [-1.261, 1.798, 5.589], [0.009, 2.663, 5.586], [-2.508, 2.656, 5.602], [-7.61, 6.19, 5.637], [-3.728, 5.37, 5.664], [-6.301, 5.332, 5.661], [-5.036, 6.235, 5.668], [-7.572, 9.8, 5.725], [-1.239, 5.336, 5.736], [-6.351, 8.867, 5.751], [-2.472, 6.255, 5.768], [-8.868, 8.079, 6.794], [-2.453, 3.502, 6.815], [1.187, 4.52, 6.821], [0.085, 3.509, 6.815], [-7.721, 7.078, 6.829], [-3.611, 4.472, 6.882], [-6.01, 4.67, 7.024], [-5.35, 6.898, 7.033], [-1.194, 4.256, 7.049], [-4.865, 3.711, 7.081], [-0.048, 0.216, 7.078], [-6.497, 7.85, 7.078], [-4.424, 7.569, 7.754], [-7.969, 6.226, 7.817], [-3.398, 5.308, 7.884], [-5.689, 5.78, 7.825], [-8.588, 8.903, 7.875], [-2.684, 2.685, 7.907], [-1.577, 1.764, 7.993], [0.334, 2.723, 7.993], [-6.609, 8.112, 8.476], [-4.774, 3.532, 8.561], [-1.154, 4.382, 8.474], [-0.008, 0.067, 8.507], [-8.13, 7.077, 9.578], [-2.51, 5.323, 9.661], [0.791, 3.936, 9.876], [-5.502, 5.186, 10.138], [-8.037, 8.959, 11.954], [-1.369, 2.712, 11.868], [-4.239, 3.357, 12.19], [-5.254, 7.877, 11.897], [0.364, 4.211, 13.866], [-9.105, 7.082, 14.046], [-2.938, 5.191, 14.182], [-6.019, 5.811, 13.859], [0.272, 2.115, 16.019], [-6.585, 8.152, 15.925], [-2.733, 2.786, 15.982], [-3.607, 7.38, 16.11], [-1.649, 4.729, 18.073], [1.604, 3.783, 18.181], [-4.737, 5.46, 18.181], [-7.938, 6.473, 18.111], [-0.918, 2.615, 20.088], [-7.903, 8.643, 20.218], [-4.189, 3.284, 20.184], [-4.917, 7.789, 20.13]]}}, {"contact_face": "(211)", "contact_strains_percent": [4.0, -4.9], "area_angstrom2": 53.8, "formula": "C168O24Sn28", "electron_barrier_eV": 3.8, "hole_barrier_eV": 1.5, "interface_energy_J_per_m2": 0.61, "rough_electron_barriers_at_the_semiconductors_upper_and_lower_faces_from_the_field_in_its_middle_eV": [3.67, 3.92], "k_mesh": [6, 2, 1], "largest_force_eV_per_angstrom": 0.272, "relaxation_settled": true, "thickest_mixed_layer_angstrom": 0.0, "contact_atoms": 28, "contact_atoms_over_3.6_angstrom_from_the_semiconductors": 21, "structure_from_the_learned_potential": {"lattice_angstrom": [[-2.518, 3.561, 0.0], [-10.071, -7.121, 0.0], [-0.883, 1.016, 34.886]], "species": ["Sn", "Sn", "Sn", "Sn", "Sn", "Sn", "Sn", "Sn", "O", "O", "O", "O", "O", "O", "O", "O", "O", "O", "O", "O", "C", "C", "C", "C", "C", "C", "C", "C", "C", "C", "C", "C", "C", "C", "C", "C", "C", "C", "C", "C", "C", "C", "C", "C", "C", "C", "C", "C", "C", "C", "C", "C", "C", "C", "C", "C", "C", "C", "C", "C", "C", "C", "C", "C", "C", "C", "C", "C", "C", "C", "C", "C", "C", "C", "C", "C", "C", "C", "C", "C", "C", "C", "C", "C", "C", "C", "C", "C", "C", "C", "C", "C", "C", "C", "C", "C", "C", "C", "C", "C", "C", "C", "C", "C", "C", "C", "C", "C", "C", "C", "C", "C", "C", "C", "C", "C", "C", "C", "C", "C", "C", "C", "C", "C", "C", "C", "C", "C", "C", "C", "C", "C", "C", "C", "C", "C", "C", "C", "C", "C", "C", "C", "C", "C", "C", "C", "C", "C", "C", "C", "C", "C", "C", "C", "C", "C", "C", "C", "C", "C", "C", "C", "C", "C", "C", "C", "C", "C", "C", "C", "C", "C", "C", "C", "C", "C", "C", "C", "C", "C", "C", "C", "C", "C", "C", "C", "C", "C", "O", "O", "O", "O", "O", "O", "O", "O", "O", "O", "O", "O", "Sn", "Sn", "Sn", "Sn", "Sn", "Sn", "Sn", "Sn", "Sn", "Sn", "Sn", "Sn", "Sn", "Sn", "Sn", "Sn", "Sn", "Sn", "Sn", "Sn"], "cartesian_positions_angstrom": [[-7.101, -1.434, -14.816], [-10.986, -6.602, -14.573], [-9.472, -3.923, -14.3], [-5.307, 1.312, -14.471], [-9.574, -1.284, -12.412], [-4.691, -2.718, -12.052], [-11.841, -3.676, -12.06], [-3.328, 0.183, -12.062], [-8.764, -5.272, -11.076], [-7.575, -0.962, -11.013], [-1.295, 1.721, -11.031], [-4.969, -0.796, -11.007], [-3.932, 1.696, -10.938], [-7.248, -3.63, -10.511], [-9.1, -2.577, -10.543], [-10.172, -3.502, -10.448], [-6.178, -2.732, -10.402], [-6.108, 0.939, -10.405], [-0.091, 0.106, -10.326], [-2.585, -0.024, -10.297], [-8.787, -5.167, -9.609], [-7.56, -1.066, -9.583], [-11.343, -5.21, -9.586], [-5.014, -0.998, -9.553], [-3.788, 1.858, -9.512], [-10.052, -4.385, -9.39], [-2.533, 2.737, -9.385], [-6.294, -1.836, -9.358], [-3.752, -1.818, -9.364], [-7.489, -4.416, -9.327], [-8.86, -1.822, -9.335], [-2.53, -0.88, -9.315], [-5.031, -0.013, -8.255], [-3.782, 0.874, -8.25], [-7.549, -0.02, -8.221], [-8.808, -6.211, -8.226], [-1.267, 0.913, -8.23], [-6.292, 0.856, -8.161], [-10.079, -7.085, -8.153], [-10.08, -3.548, -8.145], [-6.279, -2.688, -8.127], [-7.544, -3.547, -8.118], [-2.516, 0.018, -8.131], [-8.819, -2.69, -8.123], [-5.019, -0.901, -6.948], [-7.546, -0.904, -6.94], [-3.783, 1.79, -6.953], [-8.816, -5.328, -6.935], [-11.338, -5.323, -6.945], [-2.523, 2.69, -6.917], [-3.772, -1.8, -6.908], [-6.276, -1.785, -6.908], [-10.083, -4.443, -6.911], [-2.517, -0.884, -6.904], [-7.555, -4.449, -6.889], [-8.811, -1.78, -6.896], [-3.775, 0.893, -5.683], [-11.338, -2.671, -5.666], [-7.549, -0.004, -5.668], [-5.026, 0.002, -5.682], [-1.264, 0.895, -5.672], [-6.287, -2.668, -5.652], [-6.29, 0.886, -5.655], [-10.079, -7.12, -5.657], [-2.518, -0.0, -5.658], [-8.814, -2.669, -5.647], [-10.078, -3.56, -5.654], [-7.553, -3.56, -5.64], [-3.777, 1.782, -4.411], [-8.818, -5.337, -4.405], [-6.292, -1.782, -4.398], [-1.26, 1.783, -4.406], [-2.519, 2.673, -4.402], [-3.773, -1.78, -4.4], [-7.552, -0.892, -4.405], [-5.032, -0.89, -4.413], [-2.516, -0.885, -4.402], [-7.556, -4.451, -4.394], [-10.076, -4.446, -4.401], [-8.814, -1.781, -4.395], [-2.518, 0.0, -3.147], [-3.777, -2.67, -3.147], [0.0, 0.0, -3.147], [-3.777, 0.89, -3.147], [-10.071, -3.561, -3.147], [-1.259, 0.89, -3.147], [-7.553, -3.561, -3.147], [-8.812, -6.231, -3.147], [-5.036, -3.561, -3.147], [-8.812, -2.67, -3.147], [-5.036, 0.0, -3.147], [-6.294, -2.67, -3.147], [-1.259, 1.78, -1.888], [-2.518, -0.89, -1.888], [-8.812, -5.341, -1.888], [-2.518, 2.67, -1.888], [-8.812, -1.78, -1.888], [-10.071, -4.451, -1.888], [-6.294, -1.78, -1.888], [-7.553, -4.451, -1.888], [-3.777, -1.78, -1.888], [-7.553, -0.89, -1.888], [-3.777, 1.78, -1.888], [-5.036, -0.89, -1.888], [-10.071, -3.561, -0.629], [-1.259, 0.89, -0.629], [-7.553, -3.561, -0.629], [-8.812, -6.231, -0.629], [-5.036, -3.561, -0.629], [-8.812, -2.67, -0.629], [-5.036, 0.0, -0.629], [-6.294, -2.67, -0.629], [-2.518, 0.0, -0.629], [-3.777, -2.67, -0.629], [0.0, 0.0, -0.629], [-3.777, 0.89, -0.629], [-8.812, -1.78, 0.629], [-10.071, -4.451, 0.629], [-6.294, -1.78, 0.629], [-7.553, -4.451, 0.629], [-3.777, -1.78, 0.629], [-7.553, -0.89, 0.629], [-3.777, 1.78, 0.629], [-5.036, -0.89, 0.629], [-11.33, -5.341, 0.629], [-2.518, -0.89, 0.629], [-8.812, -5.341, 0.629], [-2.518, 2.67, 0.629], [-5.036, -3.561, 1.888], [-8.812, -2.67, 1.888], [-5.036, 0.0, 1.888], [-6.294, -2.67, 1.888], [-2.518, 0.0, 1.888], [-3.777, -2.67, 1.888], [0.0, 0.0, 1.888], [-3.777, 0.89, 1.888], [-10.071, -3.561, 1.888], [-1.259, 0.89, 1.888], [-7.553, -3.561, 1.888], [-11.33, -2.67, 1.888], [-3.777, -1.78, 3.147], [-7.553, -0.89, 3.147], [-3.777, 1.78, 3.147], [-5.036, -0.89, 3.147], [-1.259, 1.78, 3.147], [-2.518, -0.89, 3.147], [-8.812, -5.341, 3.147], [-2.518, 2.67, 3.147], [-8.812, -1.78, 3.147], [-10.071, -4.451, 3.147], [-6.294, -1.78, 3.147], [-7.553, -4.451, 3.147], [-5.04, -3.55, 4.378], [-8.822, -2.662, 4.383], [-7.562, -3.548, 4.386], [-2.502, -0.021, 4.392], [-8.826, -6.231, 4.399], [-6.293, 0.882, 4.399], [-1.252, 0.898, 4.395], [-6.303, -2.659, 4.423], [-10.076, -3.546, 4.421], [-5.033, -0.0, 4.417], [-0.006, -0.001, 4.435], [-3.754, 0.871, 4.441], [-8.824, -1.747, 5.604], [-7.585, -4.455, 5.605], [-7.572, -0.868, 5.601], [-8.831, -5.326, 5.623], [-2.485, -0.945, 5.623], [-3.787, -1.8, 5.637], [-11.306, -5.324, 5.646], [-5.046, -0.893, 5.657], [-10.067, -4.428, 5.696], [-6.327, -1.759, 5.714], [-3.739, 1.732, 5.75], [-2.498, 2.648, 5.75], [-8.781, -2.6, 6.817], [-5.159, -3.572, 6.823], [-7.668, -3.59, 6.816], [-2.391, -0.071, 6.829], [-1.219, 0.904, 6.849], [-8.804, -6.166, 6.867], [-4.094, -2.48, 6.991], [-4.757, -0.282, 7.032], [-10.045, -7.029, 7.045], [-3.621, 0.698, 7.08], [-6.406, -2.859, 7.092], [-10.06, -3.345, 7.11], [-5.708, 0.4, 7.753], [-2.252, -0.963, 7.789], [-4.532, -1.431, 7.794], [-1.41, 1.737, 7.866], [-7.379, -0.876, 7.871], [-8.948, -5.276, 7.923], [-8.494, -1.786, 7.996], [-7.885, -4.36, 8.014], [-6.332, -2.692, 8.479], [-3.509, 0.863, 8.509], [-2.512, 3.47, 8.512], [-10.038, -3.429, 8.53], [-10.483, -5.202, 9.565], [-4.076, 2.451, 9.587], [-7.875, -2.859, 9.839], [-6.488, -0.122, 10.824], [-3.893, -0.921, 11.976], [-10.534, -2.565, 12.058], [-2.461, 1.742, 12.31], [-6.297, -3.67, 12.68], [-0.371, 0.627, 14.111], [-6.441, -1.084, 14.128], [-4.927, 1.547, 14.343], [-8.935, -3.895, 14.2], [-2.866, 0.35, 16.224], [-9.173, -1.43, 16.075], [-4.998, -2.351, 16.522], [-11.354, -4.072, 16.414], [-5.387, 0.074, 18.354], [-9.32, -5.227, 18.352], [-7.579, -2.789, 18.36], [-1.23, -0.823, 18.409]]}, "structure_relaxed_in_r2scan": {"lattice_angstrom": [[-2.518, 3.561, 0.0], [-10.071, -7.121, 0.0], [-1.0, 1.832, 34.527]], "species": ["Sn", "Sn", "Sn", "Sn", "Sn", "Sn", "Sn", "Sn", "O", "O", "O", "O", "O", "O", "O", "O", "O", "O", "O", "O", "C", "C", "C", "C", "C", "C", "C", "C", "C", "C", "C", "C", "C", "C", "C", "C", "C", "C", "C", "C", "C", "C", "C", "C", "C", "C", "C", "C", "C", "C", "C", "C", "C", "C", "C", "C", "C", "C", "C", "C", "C", "C", "C", "C", "C", "C", "C", "C", "C", "C", "C", "C", "C", "C", "C", "C", "C", "C", "C", "C", "C", "C", "C", "C", "C", "C", "C", "C", "C", "C", "C", "C", "C", "C", "C", "C", "C", "C", "C", "C", "C", "C", "C", "C", "C", "C", "C", "C", "C", "C", "C", "C", "C", "C", "C", "C", "C", "C", "C", "C", "C", "C", "C", "C", "C", "C", "C", "C", "C", "C", "C", "C", "C", "C", "C", "C", "C", "C", "C", "C", "C", "C", "C", "C", "C", "C", "C", "C", "C", "C", "C", "C", "C", "C", "C", "C", "C", "C", "C", "C", "C", "C", "C", "C", "C", "C", "C", "C", "C", "C", "C", "C", "C", "C", "C", "C", "C", "C", "C", "C", "C", "C", "C", "C", "C", "C", "C", "C", "O", "O", "O", "O", "O", "O", "O", "O", "O", "O", "O", "O", "Sn", "Sn", "Sn", "Sn", "Sn", "Sn", "Sn", "Sn", "Sn", "Sn", "Sn", "Sn", "Sn", "Sn", "Sn", "Sn", "Sn", "Sn", "Sn", "Sn"], "cartesian_positions_angstrom": [[-7.263, -2.076, -14.234], [-11.36, -7.192, -14.358], [-9.699, -4.597, -14.369], [-5.429, 0.355, -14.474], [-9.724, -1.26, -12.502], [-4.644, -2.725, -12.044], [-11.878, -3.718, -12.074], [-3.328, 0.188, -12.059], [-8.804, -5.292, -11.073], [-7.589, -0.94, -11.022], [-1.326, 1.706, -11.036], [-4.956, -0.799, -11.01], [-3.954, 1.696, -10.95], [-7.262, -3.624, -10.525], [-9.119, -2.568, -10.555], [-10.189, -3.498, -10.448], [-6.191, -2.715, -10.42], [-6.143, 0.897, -10.367], [-0.09, 0.099, -10.333], [-2.604, -0.014, -10.3], [-8.81, -5.164, -9.598], [-7.575, -1.055, -9.588], [-11.363, -5.221, -9.577], [-5.029, -1.006, -9.534], [-3.804, 1.853, -9.523], [-10.074, -4.382, -9.389], [-2.55, 2.731, -9.39], [-6.313, -1.834, -9.366], [-3.768, -1.82, -9.353], [-7.504, -4.412, -9.347], [-8.877, -1.817, -9.352], [-2.544, -0.889, -9.326], [-5.037, -0.009, -8.26], [-3.788, 0.881, -8.256], [-7.558, -0.017, -8.221], [-8.825, -6.212, -8.224], [-1.278, 0.906, -8.239], [-6.3, 0.858, -8.154], [-10.091, -7.092, -8.156], [-10.092, -3.541, -8.141], [-6.29, -2.688, -8.13], [-7.557, -3.546, -8.127], [-2.532, 0.01, -8.141], [-8.829, -2.683, -8.127], [-5.031, -0.906, -6.955], [-7.559, -0.906, -6.941], [-3.796, 1.789, -6.954], [-8.826, -5.321, -6.941], [-11.349, -5.325, -6.951], [-2.534, 2.685, -6.922], [-3.779, -1.798, -6.909], [-6.292, -1.784, -6.911], [-10.095, -4.442, -6.914], [-2.529, -0.88, -6.904], [-7.562, -4.444, -6.897], [-8.824, -1.78, -6.895], [-3.783, 0.891, -5.681], [-11.342, -2.672, -5.674], [-7.552, -0.001, -5.671], [-5.034, -0.003, -5.685], [-1.272, 0.89, -5.679], [-6.291, -2.668, -5.656], [-6.293, 0.886, -5.659], [-10.084, -7.121, -5.662], [-2.528, -0.002, -5.655], [-8.82, -2.672, -5.646], [-10.082, -3.561, -5.656], [-7.556, -3.557, -5.647], [-3.782, 1.781, -4.412], [-8.818, -5.34, -4.411], [-6.294, -1.779, -4.402], [-1.264, 1.779, -4.414], [-2.522, 2.669, -4.405], [-3.779, -1.783, -4.403], [-7.555, -0.892, -4.409], [-5.035, -0.89, -4.413], [-2.522, -0.89, -4.401], [-7.559, -4.45, -4.399], [-10.078, -4.452, -4.402], [-8.816, -1.777, -4.398], [-2.518, 0.0, -3.147], [-3.777, -2.67, -3.147], [0.0, 0.0, -3.147], [-3.777, 0.89, -3.147], [-10.071, -3.561, -3.147], [-1.259, 0.89, -3.147], [-7.553, -3.561, -3.147], [-8.812, -6.231, -3.147], [-5.036, -3.561, -3.147], [-8.812, -2.67, -3.147], [-5.036, 0.0, -3.147], [-6.294, -2.67, -3.147], [-1.259, 1.78, -1.888], [-2.518, -0.89, -1.888], [-8.812, -5.341, -1.888], [-2.518, 2.67, -1.888], [-8.812, -1.78, -1.888], [-10.071, -4.451, -1.888], [-6.294, -1.78, -1.888], [-7.553, -4.451, -1.888], [-3.777, -1.78, -1.888], [-7.553, -0.89, -1.888], [-3.777, 1.78, -1.888], [-5.036, -0.89, -1.888], [-10.071, -3.561, -0.629], [-1.259, 0.89, -0.629], [-7.553, -3.561, -0.629], [-8.812, -6.231, -0.629], [-5.036, -3.561, -0.629], [-8.812, -2.67, -0.629], [-5.036, 0.0, -0.629], [-6.294, -2.67, -0.629], [-2.518, 0.0, -0.629], [-3.777, -2.67, -0.629], [0.0, 0.0, -0.629], [-3.777, 0.89, -0.629], [-8.812, -1.78, 0.629], [-10.071, -4.451, 0.629], [-6.294, -1.78, 0.629], [-7.553, -4.451, 0.629], [-3.777, -1.78, 0.629], [-7.553, -0.89, 0.629], [-3.777, 1.78, 0.629], [-5.036, -0.89, 0.629], [-11.33, -5.341, 0.629], [-2.518, -0.89, 0.629], [-8.812, -5.341, 0.629], [-2.518, 2.67, 0.629], [-5.036, -3.561, 1.888], [-8.812, -2.67, 1.888], [-5.036, 0.0, 1.888], [-6.294, -2.67, 1.888], [-2.518, 0.0, 1.888], [-3.777, -2.67, 1.888], [0.0, 0.0, 1.888], [-3.777, 0.89, 1.888], [-10.071, -3.561, 1.888], [-1.259, 0.89, 1.888], [-7.553, -3.561, 1.888], [-11.33, -2.67, 1.888], [-3.777, -1.78, 3.147], [-7.553, -0.89, 3.147], [-3.777, 1.78, 3.147], [-5.036, -0.89, 3.147], [-1.259, 1.78, 3.147], [-2.518, -0.89, 3.147], [-8.812, -5.341, 3.147], [-2.518, 2.67, 3.147], [-8.812, -1.78, 3.147], [-10.071, -4.451, 3.147], [-6.294, -1.78, 3.147], [-7.553, -4.451, 3.147], [-5.031, -3.554, 4.384], [-8.814, -2.664, 4.386], [-7.558, -3.551, 4.387], [-2.502, -0.022, 4.398], [-8.826, -6.235, 4.398], [-6.292, 0.886, 4.406], [-1.256, 0.897, 4.399], [-6.298, -2.67, 4.421], [-10.07, -3.545, 4.425], [-5.035, 0.004, 4.42], [-0.008, -0.001, 4.437], [-3.755, 0.871, 4.445], [-8.816, -1.747, 5.603], [-7.578, -4.455, 5.607], [-7.564, -0.871, 5.611], [-8.827, -5.324, 5.618], [-2.48, -0.934, 5.634], [-3.775, -1.797, 5.652], [-11.309, -5.322, 5.647], [-5.047, -0.896, 5.661], [-10.069, -4.429, 5.703], [-6.327, -1.775, 5.716], [-3.739, 1.735, 5.757], [-2.502, 2.658, 5.762], [-8.774, -2.594, 6.832], [-5.155, -3.57, 6.832], [-7.67, -3.598, 6.833], [-2.387, -0.058, 6.842], [-1.221, 0.907, 6.846], [-8.807, -6.158, 6.874], [-4.099, -2.474, 7.0], [-4.767, -0.269, 7.04], [-10.044, -7.019, 7.045], [-3.625, 0.702, 7.096], [-6.407, -2.868, 7.108], [-10.059, -3.343, 7.1], [-5.716, 0.412, 7.769], [-2.251, -0.96, 7.802], [-4.54, -1.421, 7.803], [-1.401, 1.772, 7.84], [-7.383, -0.874, 7.886], [-8.956, -5.265, 7.924], [-8.489, -1.792, 8.012], [-7.876, -4.376, 8.02], [-6.318, -2.71, 8.503], [-3.524, 0.852, 8.532], [-2.526, 3.492, 8.54], [-10.016, -3.441, 8.527], [-10.576, -5.151, 9.575], [-4.061, 2.469, 9.577], [-7.871, -2.895, 9.902], [-6.859, -0.013, 10.58], [-4.106, -0.752, 11.48], [-10.682, -2.222, 11.67], [-2.592, 1.846, 12.168], [-6.317, -3.75, 12.895], [-0.281, 0.95, 13.815], [-6.179, -0.864, 13.923], [-5.049, 1.9, 13.925], [-9.088, -3.457, 14.032], [-3.198, 0.45, 15.916], [-9.674, -1.313, 16.177], [-5.226, -2.49, 16.259], [-11.67, -4.08, 16.157], [-5.399, 0.172, 18.015], [-9.518, -4.748, 18.128], [-7.578, -2.297, 18.28], [-1.366, -0.292, 18.193]]}}, {"contact_face": "(110)", "contact_strains_percent": [3.7, -2.1], "area_angstrom2": 53.8, "formula": "C156O24Sn32", "electron_barrier_eV": 3.97, "hole_barrier_eV": 1.33, "interface_energy_J_per_m2": 0.72, "rough_electron_barriers_at_the_semiconductors_upper_and_lower_faces_from_the_field_in_its_middle_eV": [3.65, 4.28], "k_mesh": [6, 2, 1], "largest_force_eV_per_angstrom": 0.133, "relaxation_settled": true, "thickest_mixed_layer_angstrom": 0.0, "contact_atoms": 32, "contact_atoms_over_3.6_angstrom_from_the_semiconductors": 26, "structure_from_the_learned_potential": {"lattice_angstrom": [[2.518, 3.561, 0.0], [-10.071, 7.121, 0.0], [1.74, -0.984, 36.021]], "species": ["Sn", "Sn", "Sn", "Sn", "Sn", "Sn", "Sn", "Sn", "O", "O", "O", "O", "O", "O", "O", "O", "O", "O", "O", "O", "C", "C", "C", "C", "C", "C", "C", "C", "C", "C", "C", "C", "C", "C", "C", "C", "C", "C", "C", "C", "C", "C", "C", "C", "C", "C", "C", "C", "C", "C", "C", "C", "C", "C", "C", "C", "C", "C", "C", "C", "C", "C", "C", "C", "C", "C", "C", "C", "C", "C", "C", "C", "C", "C", "C", "C", "C", "C", "C", "C", "C", "C", "C", "C", "C", "C", "C", "C", "C", "C", "C", "C", "C", "C", "C", "C", "C", "C", "C", "C", "C", "C", "C", "C", "C", "C", "C", "C", "C", "C", "C", "C", "C", "C", "C", "C", "C", "C", "C", "C", "C", "C", "C", "C", "C", "C", "C", "C", "C", "C", "C", "C", "C", "C", "C", "C", "C", "C", "C", "C", "C", "C", "C", "C", "C", "C", "C", "C", "C", "C", "C", "C", "C", "C", "C", "C", "C", "C", "C", "C", "C", "C", "C", "C", "C", "C", "C", "C", "C", "C", "C", "C", "C", "C", "C", "C", "O", "O", "O", "O", "O", "O", "O", "O", "O", "O", "O", "O", "Sn", "Sn", "Sn", "Sn", "Sn", "Sn", "Sn", "Sn", "Sn", "Sn", "Sn", "Sn", "Sn", "Sn", "Sn", "Sn", "Sn", "Sn", "Sn", "Sn", "Sn", "Sn", "Sn", "Sn"], "cartesian_positions_angstrom": [[-5.257, 3.558, -13.845], [-0.315, 3.997, -13.561], [0.973, 1.37, -13.491], [-6.832, 5.966, -13.165], [-2.892, 4.619, -12.398], [-4.893, 7.131, -10.868], [1.121, 4.476, -10.853], [-8.166, 7.617, -10.669], [-6.335, 8.216, -9.7], [-7.494, 10.508, -9.727], [-0.071, 3.423, -9.67], [-6.21, 4.596, -9.662], [-3.67, 4.531, -9.55], [-2.64, 3.472, -9.55], [-7.649, 6.357, -9.193], [-1.36, 5.313, -9.221], [-2.423, 6.248, -9.214], [-8.699, 8.811, -9.161], [-4.971, 6.19, -9.118], [-1.32, 1.84, -9.107], [-0.018, 3.673, -8.281], [-6.281, 7.931, -8.268], [-3.748, 7.902, -8.279], [-0.002, 0.088, -8.273], [-5.011, 7.067, -8.121], [-1.274, 0.948, -8.119], [-7.549, 7.101, -8.102], [-2.504, 3.624, -8.117], [-3.789, 4.386, -8.114], [-8.801, 8.034, -8.092], [-1.287, 4.509, -8.071], [-2.487, 7.057, -8.068], [-6.293, 8.909, -7.005], [-7.552, 9.786, -7.008], [-6.287, 5.332, -6.965], [-0.005, 2.676, -6.965], [-7.548, 6.206, -6.914], [-2.504, 2.655, -6.909], [1.257, 1.803, -6.901], [-3.791, 5.355, -6.91], [-5.041, 6.222, -6.881], [-1.252, 1.79, -6.875], [-1.254, 5.354, -6.852], [-2.522, 6.213, -6.848], [-6.303, 8.005, -5.698], [-10.06, 7.125, -5.697], [0.008, 3.565, -5.678], [-3.779, 8.001, -5.674], [-7.555, 7.112, -5.667], [-8.813, 8.019, -5.66], [-2.513, 3.567, -5.655], [-5.045, 7.117, -5.659], [-1.25, 0.891, -5.656], [-3.777, 4.446, -5.653], [-1.247, 4.449, -5.635], [-2.521, 7.119, -5.632], [-7.552, 9.786, -4.426], [-6.296, 8.906, -4.43], [-6.298, 5.345, -4.412], [0.007, 2.668, -4.415], [-8.812, 8.9, -4.408], [-7.553, 6.231, -4.407], [-1.25, 1.78, -4.402], [-2.516, 2.667, -4.402], [-5.042, 6.235, -4.402], [-3.781, 5.345, -4.399], [-1.255, 5.339, -4.391], [-2.52, 6.229, -4.389], [-7.553, 7.121, -3.147], [-6.294, 8.011, -3.147], [-2.518, 7.121, -3.147], [-3.777, 4.451, -3.147], [-5.036, 7.121, -3.147], [-3.777, 8.011, -3.147], [-2.518, 3.561, -3.147], [-1.259, 4.451, -3.147], [-7.553, 10.682, -3.147], [-8.812, 8.011, -3.147], [0.0, 3.561, -3.147], [-1.259, 0.89, -3.147], [-6.294, 8.902, -1.888], [-7.553, 6.231, -1.888], [-3.777, 5.341, -1.888], [-2.518, 6.231, -1.888], [-6.294, 5.341, -1.888], [-5.036, 6.231, -1.888], [-1.259, 5.341, -1.888], [-2.518, 2.67, -1.888], [-8.812, 8.902, -1.888], [-7.553, 9.792, -1.888], [-1.259, 1.78, -1.888], [0.0, 2.67, -1.888], [-7.553, 7.121, -0.629], [-6.294, 8.011, -0.629], [-2.518, 7.121, -0.629], [-3.777, 4.451, -0.629], [-5.036, 7.121, -0.629], [-3.777, 8.011, -0.629], [-2.518, 3.561, -0.629], [-1.259, 4.451, -0.629], [-7.553, 10.682, -0.629], [-8.812, 8.011, -0.629], [0.0, 3.561, -0.629], [1.259, 4.451, -0.629], [-6.294, 8.902, 0.629], [-7.553, 6.231, 0.629], [-3.777, 5.341, 0.629], [-2.518, 6.231, 0.629], [-6.294, 5.341, 0.629], [-5.036, 6.231, 0.629], [-1.259, 5.341, 0.629], [-2.518, 2.67, 0.629], [-8.812, 8.902, 0.629], [-7.553, 9.792, 0.629], [-1.259, 1.78, 0.629], [0.0, 2.67, 0.629], [-7.553, 7.121, 1.888], [-6.294, 8.011, 1.888], [-2.518, 7.121, 1.888], [-3.777, 4.451, 1.888], [-5.036, 7.121, 1.888], [-3.777, 8.011, 1.888], [-2.518, 3.561, 1.888], [-1.259, 4.451, 1.888], [-7.553, 10.682, 1.888], [-8.812, 8.011, 1.888], [0.0, 3.561, 1.888], [1.259, 4.451, 1.888], [-6.294, 8.902, 3.147], [-7.553, 6.231, 3.147], [-3.777, 5.341, 3.147], [-2.518, 6.231, 3.147], [-6.294, 5.341, 3.147], [-5.036, 6.231, 3.147], [-1.259, 5.341, 3.147], [-2.518, 2.67, 3.147], [-8.812, 8.902, 3.147], [-7.553, 9.792, 3.147], [-1.259, 1.78, 3.147], [0.0, 2.67, 3.147], [-0.005, 3.576, 4.378], [-8.81, 8.01, 4.376], [1.26, 4.449, 4.387], [-7.572, 7.1, 4.391], [-2.523, 3.572, 4.399], [-5.023, 3.565, 4.4], [-3.774, 8.008, 4.414], [-5.032, 7.127, 4.43], [0.004, 0.006, 4.421], [-1.258, 4.454, 4.435], [-3.771, 4.464, 4.434], [-6.318, 7.992, 4.438], [-0.002, 2.66, 5.589], [1.251, 1.808, 5.586], [-1.269, 1.802, 5.606], [-2.509, 2.667, 5.632], [-7.606, 6.189, 5.632], [-2.491, 6.249, 5.651], [-6.3, 5.346, 5.651], [-5.034, 6.243, 5.673], [-1.24, 5.348, 5.715], [-7.569, 9.799, 5.724], [-3.748, 5.374, 5.744], [-6.347, 8.868, 5.745], [-8.864, 8.073, 6.78], [0.073, 3.515, 6.809], [1.204, 4.49, 6.815], [-7.71, 7.082, 6.824], [-2.443, 3.503, 6.874], [-4.926, 3.581, 6.874], [-6.009, 4.682, 7.005], [-5.336, 6.89, 7.042], [-3.67, 4.353, 7.074], [-6.484, 7.858, 7.073], [-0.03, 0.193, 7.072], [-1.2, 4.273, 7.113], [-4.422, 7.612, 7.752], [-5.611, 5.762, 7.81], [-2.632, 6.262, 7.837], [-7.921, 6.252, 7.838], [-8.608, 8.906, 7.868], [-2.584, 2.628, 7.94], [0.342, 2.694, 7.977], [-1.542, 1.693, 8.02], [-6.589, 8.175, 8.458], [-3.723, 4.559, 8.491], [-0.006, 0.052, 8.502], [-1.167, 4.389, 8.553], [-8.049, 7.203, 9.566], [-1.719, 6.367, 9.543], [0.657, 3.872, 9.817], [-5.784, 5.556, 10.941], [-1.544, 2.688, 12.072], [-3.097, 5.2, 12.126], [-9.602, 6.946, 12.305], [-5.536, 7.991, 12.576], [-5.834, 5.415, 14.311], [-8.034, 8.24, 14.481], [0.416, 3.839, 14.008], [-4.043, 2.942, 14.244], [-8.497, 5.9, 16.369], [-0.588, 1.672, 16.281], [-2.22, 4.294, 16.224], [-4.355, 6.869, 16.586], [-6.796, 7.006, 18.681], [1.656, 2.68, 18.128], [-0.43, 5.274, 18.446], [-4.657, 4.297, 18.352], [0.465, 0.684, 20.294], [-1.183, 3.162, 20.418], [-3.486, 6.042, 20.514], [-5.104, 8.517, 20.842]]}, "structure_relaxed_in_r2scan": {"lattice_angstrom": [[2.518, 3.561, 0.0], [-10.071, 7.121, 0.0], [1.553, -1.155, 35.93]], "species": ["Sn", "Sn", "Sn", "Sn", "Sn", "Sn", "Sn", "Sn", "O", "O", "O", "O", "O", "O", "O", "O", "O", "O", "O", "O", "C", "C", "C", "C", "C", "C", "C", "C", "C", "C", "C", "C", "C", "C", "C", "C", "C", "C", "C", "C", "C", "C", "C", "C", "C", "C", "C", "C", "C", "C", "C", "C", "C", "C", "C", "C", "C", "C", "C", "C", "C", "C", "C", "C", "C", "C", "C", "C", "C", "C", "C", "C", "C", "C", "C", "C", "C", "C", "C", "C", "C", "C", "C", "C", "C", "C", "C", "C", "C", "C", "C", "C", "C", "C", "C", "C", "C", "C", "C", "C", "C", "C", "C", "C", "C", "C", "C", "C", "C", "C", "C", "C", "C", "C", "C", "C", "C", "C", "C", "C", "C", "C", "C", "C", "C", "C", "C", "C", "C", "C", "C", "C", "C", "C", "C", "C", "C", "C", "C", "C", "C", "C", "C", "C", "C", "C", "C", "C", "C", "C", "C", "C", "C", "C", "C", "C", "C", "C", "C", "C", "C", "C", "C", "C", "C", "C", "C", "C", "C", "C", "C", "C", "C", "C", "C", "C", "O", "O", "O", "O", "O", "O", "O", "O", "O", "O", "O", "O", "Sn", "Sn", "Sn", "Sn", "Sn", "Sn", "Sn", "Sn", "Sn", "Sn", "Sn", "Sn", "Sn", "Sn", "Sn", "Sn", "Sn", "Sn", "Sn", "Sn", "Sn", "Sn", "Sn", "Sn"], "cartesian_positions_angstrom": [[-4.945, 3.646, -13.712], [-0.17, 3.996, -13.535], [1.237, 1.4, -13.651], [-6.518, 6.069, -13.257], [-2.657, 4.746, -12.185], [-4.918, 7.123, -10.842], [1.192, 4.502, -10.822], [-8.188, 7.571, -10.668], [-6.355, 8.22, -9.708], [-7.491, 10.468, -9.693], [-0.067, 3.445, -9.691], [-6.21, 4.603, -9.677], [-3.67, 4.503, -9.608], [-2.64, 3.474, -9.595], [-7.64, 6.337, -9.178], [-1.351, 5.326, -9.213], [-2.448, 6.238, -9.202], [-8.736, 8.8, -9.175], [-4.961, 6.178, -9.109], [-1.311, 1.851, -9.085], [-0.023, 3.675, -8.281], [-6.286, 7.936, -8.266], [-3.751, 7.904, -8.272], [-0.007, 0.076, -8.256], [-5.014, 7.069, -8.123], [-1.278, 0.944, -8.113], [-7.552, 7.103, -8.099], [-2.508, 3.62, -8.123], [-3.789, 4.386, -8.124], [-8.813, 8.034, -8.095], [-1.296, 4.505, -8.075], [-2.484, 7.065, -8.07], [-6.292, 8.91, -7.012], [-7.555, 9.783, -7.008], [-6.287, 5.335, -6.974], [-0.006, 2.678, -6.973], [-7.547, 6.212, -6.911], [-2.505, 2.655, -6.916], [1.253, 1.801, -6.908], [-3.79, 5.356, -6.92], [-5.042, 6.226, -6.883], [-1.252, 1.786, -6.876], [-1.256, 5.354, -6.853], [-2.522, 6.217, -6.85], [-6.301, 8.007, -5.7], [-10.064, 7.124, -5.698], [0.004, 3.568, -5.682], [-3.781, 8.004, -5.682], [-7.554, 7.114, -5.664], [-8.812, 8.018, -5.663], [-2.514, 3.566, -5.658], [-5.043, 7.12, -5.657], [-1.251, 0.892, -5.653], [-3.781, 4.445, -5.66], [-1.252, 4.452, -5.636], [-2.524, 7.12, -5.635], [-7.551, 9.789, -4.424], [-6.296, 8.903, -4.425], [-6.297, 5.344, -4.415], [0.004, 2.668, -4.414], [-8.811, 8.899, -4.407], [-7.554, 6.233, -4.407], [-1.254, 1.776, -4.399], [-2.515, 2.668, -4.402], [-5.04, 6.235, -4.4], [-3.779, 5.344, -4.402], [-1.257, 5.34, -4.39], [-2.52, 6.232, -4.39], [-7.553, 7.121, -3.147], [-6.294, 8.011, -3.147], [-2.518, 7.121, -3.147], [-3.777, 4.451, -3.147], [-5.036, 7.121, -3.147], [-3.777, 8.011, -3.147], [-2.518, 3.561, -3.147], [-1.259, 4.451, -3.147], [-7.553, 10.682, -3.147], [-8.812, 8.011, -3.147], [0.0, 3.561, -3.147], [-1.259, 0.89, -3.147], [-6.294, 8.902, -1.888], [-7.553, 6.231, -1.888], [-3.777, 5.341, -1.888], [-2.518, 6.231, -1.888], [-6.294, 5.341, -1.888], [-5.036, 6.231, -1.888], [-1.259, 5.341, -1.888], [-2.518, 2.67, -1.888], [-8.812, 8.902, -1.888], [-7.553, 9.792, -1.888], [-1.259, 1.78, -1.888], [0.0, 2.67, -1.888], [-7.553, 7.121, -0.629], [-6.294, 8.011, -0.629], [-2.518, 7.121, -0.629], [-3.777, 4.451, -0.629], [-5.036, 7.121, -0.629], [-3.777, 8.011, -0.629], [-2.518, 3.561, -0.629], [-1.259, 4.451, -0.629], [-7.553, 10.682, -0.629], [-8.812, 8.011, -0.629], [0.0, 3.561, -0.629], [1.259, 4.451, -0.629], [-6.294, 8.902, 0.629], [-7.553, 6.231, 0.629], [-3.777, 5.341, 0.629], [-2.518, 6.231, 0.629], [-6.294, 5.341, 0.629], [-5.036, 6.231, 0.629], [-1.259, 5.341, 0.629], [-2.518, 2.67, 0.629], [-8.812, 8.902, 0.629], [-7.553, 9.792, 0.629], [-1.259, 1.78, 0.629], [0.0, 2.67, 0.629], [-7.553, 7.121, 1.888], [-6.294, 8.011, 1.888], [-2.518, 7.121, 1.888], [-3.777, 4.451, 1.888], [-5.036, 7.121, 1.888], [-3.777, 8.011, 1.888], [-2.518, 3.561, 1.888], [-1.259, 4.451, 1.888], [-7.553, 10.682, 1.888], [-8.812, 8.011, 1.888], [0.0, 3.561, 1.888], [1.259, 4.451, 1.888], [-6.294, 8.902, 3.147], [-7.553, 6.231, 3.147], [-3.777, 5.341, 3.147], [-2.518, 6.231, 3.147], [-6.294, 5.341, 3.147], [-5.036, 6.231, 3.147], [-1.259, 5.341, 3.147], [-2.518, 2.67, 3.147], [-8.812, 8.902, 3.147], [-7.553, 9.792, 3.147], [-1.259, 1.78, 3.147], [0.0, 2.67, 3.147], [-0.002, 3.57, 4.38], [-8.808, 8.011, 4.378], [1.262, 4.446, 4.385], [-7.569, 7.1, 4.389], [-2.521, 3.566, 4.401], [-5.024, 3.557, 4.402], [-3.773, 8.006, 4.413], [-5.031, 7.125, 4.424], [0.007, 0.004, 4.424], [-1.257, 4.448, 4.426], [-3.77, 4.457, 4.437], [-6.314, 7.993, 4.44], [0.007, 2.667, 5.593], [1.253, 1.804, 5.592], [-1.258, 1.8, 5.603], [-2.507, 2.666, 5.627], [-7.599, 6.194, 5.631], [-2.488, 6.246, 5.654], [-6.297, 5.345, 5.651], [-5.025, 6.244, 5.674], [-1.24, 5.342, 5.717], [-7.561, 9.794, 5.727], [-3.74, 5.362, 5.753], [-6.336, 8.867, 5.748], [-8.855, 8.067, 6.79], [0.08, 3.522, 6.82], [1.208, 4.496, 6.822], [-7.691, 7.078, 6.827], [-2.442, 3.501, 6.878], [-4.928, 3.576, 6.871], [-6.003, 4.677, 6.996], [-5.321, 6.898, 7.039], [-3.676, 4.34, 7.082], [-6.471, 7.857, 7.062], [-0.029, 0.186, 7.065], [-1.2, 4.283, 7.091], [-4.411, 7.618, 7.758], [-5.572, 5.759, 7.803], [-2.636, 6.243, 7.827], [-7.901, 6.247, 7.84], [-8.586, 8.892, 7.865], [-2.567, 2.619, 7.943], [0.328, 2.731, 7.976], [-1.527, 1.679, 8.026], [-6.586, 8.161, 8.453], [-3.738, 4.519, 8.534], [0.005, 0.032, 8.502], [-1.175, 4.408, 8.551], [-8.089, 7.207, 9.54], [-1.742, 6.282, 9.545], [0.683, 3.816, 9.866], [-5.562, 5.586, 10.624], [-1.494, 2.553, 12.051], [-3.019, 5.084, 12.102], [-9.578, 6.798, 12.181], [-5.326, 7.968, 12.364], [-5.709, 5.393, 14.174], [-7.935, 8.099, 14.281], [0.443, 3.716, 14.0], [-4.024, 2.838, 14.219], [-8.46, 5.838, 16.212], [-0.482, 1.519, 16.202], [-2.137, 4.167, 16.178], [-4.264, 6.859, 16.419], [-6.693, 6.815, 18.525], [1.76, 2.468, 18.072], [-0.269, 5.126, 18.361], [-4.538, 4.23, 18.21], [0.435, 0.561, 20.23], [-1.169, 3.112, 20.368], [-3.272, 5.856, 20.393], [-4.978, 8.338, 20.618]]}}], "run_times": ["structure search with the learned potential PET-MAD, 5 runs (208 to 236 atoms): 1,632 to 2,670 s each on 16 vCPUs (AMD EPYC).", "r²SCAN relaxation in our DFT code, 4 runs (208 to 220 atoms): 507 to 983 s each on 16 vCPUs (AMD EPYC).", "r²SCAN single point in our DFT code, 4 runs (208 to 220 atoms): 364 to 1,100 s each on 16 vCPUs (AMD EPYC, Intel Xeon)."]}